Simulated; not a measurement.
{"formula": "YMg2Au4Zn", "space_group": "R-3m", "property": "optical response and colour of a metal", "method": {"name": "r²SCAN", "program": "dft", "known_error": "In our tests on 21 metals, its reflectance near 633 nm missed the measured one by 4 percentage points in the median, but by 19 to 28 in copper, TiN and AuAl₂, and in an earlier test by 38 in VN."}, "notes": ["The spectrum is that of independent particles, without local fields or spin–orbit coupling. The free electrons' damping isn't calculated, but taken as 0.1 eV. The transitions between bands are smeared by 0.1 eV, and their lifetimes, which would smooth peaks and dips, are left out.", "A reflectance is a flat surface's at normal incidence, and the colour is that of its mirror reflection in daylight. They and ε are means over polarisations. The film is free-standing and has that mean ε, and the sunlight is AM1.5G. The sphere is far smaller than the wavelength, and a value for a range is a mean over photon energy. The dip is the lowest clear local minimum from 390 to 750 nm, and its place is only rough.", "r²SCAN puts the filled d bands of Au too high, so any transitions from them begin too low, in a true metal by some tenths of an eV.", "The lowest plasmon is taken as the first energy at which ε₁ rises through zero with an ε₂ under 2, or under 5 if that zero is sharp. The strongest peak of energy loss can lie far higher. Over 8 eV ε₁ often grazes zero, so the plasmon can be many eV wide, and another zero could have counted. Its energy hasn't been tested against measurement."], "structure": {"cell": {"a": 4.547, "c": 25.28}, "sites": [["Y", "3a", 0, 0, 0], ["Mg", "6c", 0, 0, 0.2402], ["Au", "6c", 0, 0, 0.128], ["Au", "6c", 0, 0, 0.3941], ["Zn", "3b", 0, 0, 0.5]], "relaxed_in": "r²SCAN", "starting_structure": "a calculated one from the Alexandria database"}, "values": {"unscreened_plasma_energy_of_free_electrons_eV": 5.83, "least_unscreened_plasma_energy_over_polarisations_eV": 5.46, "polarisation_of_plasmon_and_onset": "none, as they are those of the mean ε", "lowest_plasmon_eV": 9.91, "interband_onset_eV": null, "reflectance_percent": {"450 nm": 66, "550 nm": 62, "633 nm": 66, "650 nm": 67}, "permittivity_at_633_nm": {"ε1": -11, "ε2": 17}, "dip_in_reflectance": {"wavelength_nm": 520, "reflectance_percent": 62}, "interband_ε2": {"0.5 eV": 79, "0.75 eV": 44, "1 eV": 36, "1.25 eV": 36, "1.5 eV": 28, "2 eV": 16, "3 eV": 9.6, "5 eV": 4.6}, "plasmonic_quality_−ε1/ε2_at_633_nm": 0.67, "colour_CIELAB": {"L*": 83, "a*": 4, "b*": -3, "C*": 5}, "sunlight_absorbed_by_an_opaque_piece_percent": 29, "daylight_through_a_10_nm_film_percent": 26, "width_of_hyperbolic_range_eV": 0.0, "absorption_of_a_small_sphere_in_water_um2_per_um3": {"400 to 700 nm": 15, "700 to 1350 nm": 3.6}, "mean_interband_ε2_from_800_to_2500_nm": 42}, "ground_state": {"method": "r²SCAN", "program": "dft", "energy_above_hull_meV_per_atom": 65, "magnetic_order": "none"}, "notes_on_the_results": {"notes": ["The free electrons' plasma energy is 5.83 eV (6.0 across c and 5.5 along c). With the transitions between bands, the lowest plasmon lies at 9.91 eV, where the mean ε₁ rises through zero and ε₂, with the free electrons' part, is 2.0.", "Up to 8 eV, the mean ε₂ of the transitions between bands has a local peak of 5.9 at 5.6 eV. It is already over 1 at 0.3 eV, the lowest energy that is looked at, so no onset is given. A clear window, in which it stays under 1 just above the plasmon, is looked for only where the plasmon lies under 5 eV.", "At 633 nm, depending on the polarisation, it reflects 63% across c and 71% along c, a contrast of 9 points by the unrounded values.", "Between 0.5 and 5 eV, a small sphere of it in water absorbs with its most prominent peak at 4.16 eV, where its cross-section for each volume is 98 μm² per μm³ and ε is −3.1 + 4.3i for the polarisation that absorbs most. The sphere's plasmon needs ε₁ near −3.5 and a small ε₂.", "From 7.43 eV to 7.66 eV, ε₁ is negative for one polarisation and positive for another, and that is the widest of several such stretches. But to count as hyperbolic it has to be larger in size than ε₂ in both, and no such range is 0.05 eV wide. Within that stretch it comes nearest at 7.52 eV, where ε is −0.22 + 2.8i across c and 0.22 + 2.8i along c."]}, "run_times": {"this_property": ["r²SCAN single point with independent-particle optics (8 atoms, 400 k-points, 111 bands, k·p interpolation between the k-points): 1.8 min on 4 vCPUs (Intel Xeon)."]}}